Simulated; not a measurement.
{"reaction": "YCl2(SMe) → YCl2 + SMe", "what": "Loss of SMe from dichloro(methanethiolato)yttrium as a radical, in the gas", "ligands": {"SMe": "methanethiolato"}, "about": "Each species is calculated as one uncharged molecule in vacuum, in its lowest form found, whatever its form in a real solid, liquid or vapour. Molecules are chosen to fill series, and some have never been made.", "series": ["Loss of SMe from MCl2(SMe) as a radical, in the gas", "Loss of X from YCl2X as a radical, in the gas", "Loss of SMe from Y(SMe)Z2 as a radical, in the gas"], "method": {"program": "The DFT code, in Gaussian basis sets, with all electrons and scalar relativity (X2C).", "structures": "Shapes, conformers and spins were searched with the learned potential OrbMol-v2. The lowest few of each spin were then relaxed in PBE0-D3(BJ), which also gave the harmonic vibrations. That used x2c-TZVPPall on C and H, and the energies' basis on other atoms.", "energies": "Single points on those structures, each with a search for lower electronic states, in x2c-TZVPPall (quadruple zeta from K on) with added diffuse functions, and with no counterpoise correction. Open shells are unrestricted, and so is a singlet where that lowers it. Each species has the spin that is lowest in ωB97M-V, which is the main method. ωB97M(2) is a double hybrid. Its second-order term can fail badly for a partly filled d shell, above all in the first row.", "CCSD(T)": "On restricted Hartree–Fock orbitals, in x2c-TZVPPall, plus MP2's change on going to x2c-QZVPPall with added diffuse functions. Hf to Hg instead have cc-pwCVTZ-PP and cc-pwCVQZ-PP, with core potentials. The valence is correlated, with any shells just under it, and the rest is frozen. It isn't extrapolated to a complete basis.", "thermal_terms": "An ideal gas at 1 bar, of rigid rotors with PBE0-D3(BJ)'s unscaled harmonic vibrations. The entropy of modes under about 100 cm⁻¹ is damped by Grimme's formula. Only one conformer counts, so entropies and free energies of floppy molecules are rough. All the methods share these terms, and the spin–orbit shift.", "charges_and_bond_orders": "Intrinsic charges and spin populations come from the DFT code's own form of intrinsic atomic orbitals, and bond orders are Wiberg–Mayer indices in similar orbitals.", "spin_orbit_coupling": "Its shift is that of self-consistent two-component PBE0, in a triple-zeta basis with spin–orbit core potentials on heavy atoms. A light degenerate radical has its first-order lowering instead, and a free F, Cl or Br atom has its hydride's shift plus that lowering (an atom's from the DFT code's built-in PBE atom)."}, "check_against_measurements": "This reaction counts as unchecked, as the check had too few cases like it. On 30 measured transition metals' bond enthalpies (nearly all to F, Cl or methyl, and none of them to Zr or Hf), ωB97M-V is off by a mean of 18 kJ/mol (4.8%), and passes the marks that were set beforehand.", "check_of_the_search": "Of 139 random reactions that were searched again, with 2.5 times the effort and other random starts, 0 of 263 species and 2 of 32 saddles came out over 4 kJ/mol lower. The largest fall in a barrier was 41 kJ/mol (13%). The reaction enthalpies moved by a mean of 0.1 kJ/mol (0.04%). That leaves out 1 whose repeat hadn't ended.", "products_less_reactants": {"enthalpy_at_298_K_kJ_per_mol": {"ωB97M-V": 364.3, "PBE0-D3(BJ)": 355.7, "r²SCAN-D4": 355.9, "ωB97M(2)": 355.5, "CCSD(T)": 362.5}, "agreement": "The 5 values agree on its sign. They span 9 kJ/mol, or 2% of ωB97M-V's.", "its_parts_kJ_per_mol": {"ωB97M-V electronic energy": 375.2, "spin–orbit shift": -2.1, "PBE0-D3(BJ) zero-point energy": -8.5, "heating to 298 K": -0.3}, "PBE0-D3(BJ)_entropy_at_298_K_J_per_mol_K": 151, "ωB97M-V_Gibbs_energy_at_1_bar_kJ_per_mol": {"298 K": 319, "500 K": 286, "700 K": 252}, "D3(BJ)_dispersion's_part_of_PBE0's_value_kJ_per_mol": 7.4}, "the_broken_bond_in_PBE0-D3(BJ)": {"ligand": "SMe", "distances_Å": {"Y–S": 2.51}, "bond_order": 1.03, "relaxed_force_constant_N_per_m": 173, "ligand's_intrinsic_charge_e": -0.35, "ligand's_Bader_charge_e": -0.63, "electronic_energy_to_part_the_unrelaxed_fragments_kJ_per_mol": 369, "their_relaxation_afterwards_kJ_per_mol": {"the rest": -1, "the ligand": -3}}, "ceilings_on_the_rate": {"method": "A rough ceiling, as no path was searched: the equilibrium constant, times the rate at which the two products would rejoin if every collision of hard spheres 5 Å across did so, and at most kT/h. A barrier to rejoining, a change of spin or the need to line up makes the real rate lower, perhaps by powers of ten. It's the forward rate alone, in the high-pressure limit, so a small molecule at a reactor's pressure can be far slower, and a surface far faster. The rates aren't checked against measurements, and an error of 10 kJ/mol changes one 8-fold at 300 °C. The methods share their entropies, whose error can be tenfold too, and isn't in the spread.", "200 °C": {"log10_of_the_rate_per_s": {"ωB97M-V": -22.2, "PBE0-D3(BJ)": -21.3, "r²SCAN-D4": -21.3, "ωB97M(2)": -21.3, "CCSD(T)": -22.0}, "spread_across_methods_in_powers_of_ten": 1.0, "in_ωB97M-V": {"set_by": "the products' parting", "ΔH_kJ_per_mol": 363, "log10_of_the_prefactor_of_exp(−ΔH/RT)_per_s": 17.8}}, "300 °C": {"log10_of_the_rate_per_s": {"ωB97M-V": -15.1, "PBE0-D3(BJ)": -14.4, "r²SCAN-D4": -14.4, "ωB97M(2)": -14.3, "CCSD(T)": -15.0}, "spread_across_methods_in_powers_of_ten": 0.8, "in_ωB97M-V": {"set_by": "the products' parting", "ΔH_kJ_per_mol": 362, "log10_of_the_prefactor_of_exp(−ΔH/RT)_per_s": 17.8}}, "400 °C": {"log10_of_the_rate_per_s": {"ωB97M-V": -10.2, "PBE0-D3(BJ)": -9.5, "r²SCAN-D4": -9.5, "ωB97M(2)": -9.5, "CCSD(T)": -10.0}, "spread_across_methods_in_powers_of_ten": 0.7, "in_ωB97M-V": {"set_by": "the products' parting", "ΔH_kJ_per_mol": 360, "log10_of_the_prefactor_of_exp(−ΔH/RT)_per_s": 17.8}}}, "species": [{"species": "YCl2(SMe)", "name": "dichloro(methanethiolato)yttrium", "formula": "CH3Cl2SY", "spin": "singlet", "starts_relaxed": {"by the learned potential": 24, "by DFT, until clearly higher": 5}, "in_PBE0-D3(BJ)": {"bonds_to_the_centre": [{"ligand": "Cl", "count": 1, "distances_Å": {"Y–Cl": 2.438}, "bond_order": 0.95, "relaxed_force_constant_N_per_m": 187, "ligand's_intrinsic_charge_e": -0.43}, {"ligand": "Cl", "count": 1, "distances_Å": {"Y–Cl": 2.45}, "bond_order": 0.9, "relaxed_force_constant_N_per_m": 177, "ligand's_intrinsic_charge_e": -0.46}, {"ligand": "SMe", "count": 1, "distances_Å": {"Y–S": 2.51}, "bond_order": 1.03, "relaxed_force_constant_N_per_m": 173, "ligand's_intrinsic_charge_e": -0.35}], "angles_degrees": {"Cl–Y–Cl": [123], "Cl–Y–S": [118, 119]}, "centre's_charge_e": {"intrinsic": 1.24, "Bader": 2.09}, "dipole_moment_D": 1.76, "highest_filled_level_eV": -7.25, "orbital_gap_eV": 4.74, "zero_point_energy_kJ_per_mol": 106.5, "entropy_at_298_K_J_per_mol_K": 403, "strongest_harmonic_infrared_bands_[cm⁻¹,km/mol]": [[376, 262], [977, 5], [1357, 9], [3048, 16], [3132, 7]], "atoms_Å": "Y 0.000 0.000 0.000; Cl -0.060 0.788 -2.306; Cl -1.567 0.764 1.722; C 1.340 -1.879 2.383; S 1.768 -1.672 0.618; H 2.202 -1.599 2.986; H 0.488 -1.272 2.696; H 1.101 -2.925 2.563"}}, {"species": "YCl2", "name": "yttrium dichloride", "formula": "Cl2Y", "spin": "doublet", "⟨S²⟩_in_ωB97M-V": 0.75, "starts_relaxed": {"by the learned potential": 8, "by DFT, until clearly higher": 3}, "in_PBE0-D3(BJ)": {"bonds_to_the_centre": [{"ligand": "Cl", "count": 2, "distances_Å": {"Y–Cl": 2.416}, "bond_order": 1.0, "relaxed_force_constant_N_per_m": 193, "ligand's_intrinsic_charge_e": -0.42}], "angles_degrees": {"Cl–Y–Cl": [125]}, "centre's_charge_e": {"intrinsic": 0.84, "Bader": 1.48}, "centre's_intrinsic_spin_population": 1.0, "dipole_moment_D": 3.05, "highest_filled_level_eV": -5.04, "orbital_gap_eV": 2.55, "zero_point_energy_kJ_per_mol": 4.7, "entropy_at_298_K_J_per_mol_K": 309, "strongest_harmonic_infrared_bands_[cm⁻¹,km/mol]": [[350, 23], [376, 106]], "atoms_Å": "Y 0.000 0.000 0.000; Cl 2.415 -0.073 0.029; Cl -1.364 0.538 -1.920"}}, {"species": "SMe", "name": "methanethiyl radical", "formula": "CH3S", "smiles": "C[S]", "spin": "doublet", "⟨S²⟩_in_ωB97M-V": 0.753}], "run_times": ["search over shapes, conformers and spins, with the learned potential OrbMol-v2, 3 runs (3 to 8 atoms): 11 to 31 s each on 4 vCPUs (AMD EPYC, Intel Xeon).", "PBE0-D3(BJ) relaxations and vibrations, in the DFT code, 3 runs (3 to 8 atoms): 32 to 546 s each on 4 vCPUs (AMD EPYC).", "single points in four functionals, with PBE0's charges and bond orders, in the DFT code, 3 runs (3 to 8 atoms): 24 to 147 s each on 4 vCPUs (AMD EPYC).", "PBE0 single points without and with spin–orbit coupling, in the DFT code, 3 runs (3 to 8 atoms): 11 to 21 s each on 4 vCPUs (AMD EPYC).", "CCSD(T) in a triple-zeta basis, and MP2 in a quadruple-zeta one, in the DFT code (8 atoms): 33 s on 16 vCPUs (AMD EPYC).", "CCSD(T) in a triple-zeta basis, and MP2 in a quadruple-zeta one, in the DFT code (3 atoms): 43 s on 8 vCPUs (AMD EPYC).", "CCSD(T) in a triple-zeta basis, and MP2 in a quadruple-zeta one, in the DFT code (5 atoms): 15 s on 4 vCPUs (AMD EPYC).", "PBE0-D3(BJ) single points of the two unrelaxed fragments, in the DFT code (3 atoms): 15 s on 4 vCPUs (AMD EPYC)."]}